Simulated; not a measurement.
{"material": "Pd₁₃Ga₅ with Pt on 3 of 26 Pd sites", "family": "alloyed compounds of solder joints and wire bonds", "design": {"compound": "Pd13Ga5", "pad_additive": "Pt", "pad_percent": 10, "solder_additive": "none", "solder_percent": 30}, "formula": "Pd23Pt3Ga10", "started_from": "a structure of the plain compound from a list of calculated crystals, which a learned potential may have relaxed", "space_group_of_that_start": "C2/m", "method": "r²SCAN, at 0 K, with the cell and atoms relaxed and without spin–orbit coupling", "check_against_measurements": {"summary": "For plain compounds the change of volume passed its check against diffraction, where differences between two missed by 1.6 percentage points (root mean square, 106 crystals), or 2.1 for those of Fe and Co (19). So did an additive's effect on it in alloys without Fe or Co, missing by 0.8 in 10 series. The heat was compared with calorimetry on 52 crystals, and on 11 additions, whose effects it missed by 3.7 kJ for each mole of atoms, against a bar of 2.5, and the energy above rivals is unchecked.", "properties": {"change of volume": {"bar": "missed, with an error in an additive's effect of 1.01 percentage points in alloys with Fe or Co, the only ones that missed, against a bar of 1 and 1.7 for predicting no change", "least_change_taken_as_resolved": "2.2 percentage points"}, "heat of reaction": {"bar": "missed, with an error in a change of 11 kJ for each mole of atoms, against a bar of 8 and 27 for predicting no change", "least_change_taken_as_resolved": "11.1 kJ/mol of atoms"}}}, "warnings": "The compound is in the lowest of the ordered structures that were tried, which isn't always the one that is known, and it may form only when hot or under pressure. Most measured compounds of Cu, Ni, Fe and Co give out more heat than is calculated, so a positive heat needn't mean that one doesn't form. The rivals are the elements and a list of binary compounds, calculated in the same way, with no solid solutions or ternary compounds. Phonons aren't tested.", "volume_change_on_forming_from_the_solid_elements_percent": -9.05, "heat_of_formation_kJ_per_mole_of_atoms": -54.66, "energy_above_its_rivals_kJ_per_mole_of_atoms": -0.41, "rivals_lowest_mixture_by_shares_of_the_atoms": {"Pd13Ga5": 0.833, "Pd2Ga": 0.056, "Pt3Ga": 0.111}, "largest_move_of_an_atom_on_relaxing_angstrom": 0.02, "largest_strain_of_the_cells_shape_percent": 0.4, "passes_the_test_of_stability": true, "test_of_stability": "On relaxing, no atom moves by over 0.6 Å and the cell's shape strains by at most 12%. The crystal also lies at most 5 kJ for each mole of atoms above its rivals, or, if the compound without additives already lies above its own rivals, at most 5 kJ more than that.", "volume_cubic_angstrom_per_atom": 14.678, "density_g_per_cm3": 11.722, "structure_before_relaxing": {"cell_angstrom": [[6.8221, 0.0, 0.0], [2.007, 6.5202, 0.0], [3.3191, -0.0679, 11.8865]], "symbols": ["Ga", "Ga", "Ga", "Ga", "Ga", "Pt", "Pd", "Pd", "Pd", "Pd", "Pd", "Pd", "Pd", "Pd", "Pd", "Pd", "Pd", "Pd", "Ga", "Ga", "Ga", "Ga", "Ga", "Pt", "Pd", "Pd", "Pd", "Pt", "Pd", "Pd", "Pd", "Pd", "Pd", "Pd", "Pd", "Pd"], "fractional_positions": [[0.0, 0.0, 0.0], [0.37538, 0.26933, 0.78789], [0.62462, 0.73067, 0.21211], [0.50621, 0.18271, 0.353], [0.49379, 0.81729, 0.647], [0.25, 0.25, -0.0], [0.11786, 0.00508, 0.77445], [0.88214, 0.99492, 0.22555], [0.40266, 0.18969, 0.57407], [0.59734, 0.81031, 0.42593], [0.1665, 0.94214, 0.55126], [0.8335, 0.05787, 0.44874], [0.25576, 0.91622, 0.32093], [0.74424, 0.08378, 0.67907], [0.52824, 0.09849, 0.14048], [0.47176, 0.90151, 0.85952], [0.30327, 0.84836, 0.09016], [0.69673, 0.15164, 0.90984], [0.5, 0.5, -0.0], [0.87538, 0.76933, 0.78789], [0.12462, 0.23067, 0.21211], [0.00621, 0.68271, 0.353], [0.99379, 0.31729, 0.647], [0.75, 0.75, -0.0], [0.61786, 0.50508, 0.77445], [0.38214, 0.49492, 0.22555], [0.90266, 0.68969, 0.57407], [0.09734, 0.31031, 0.42593], [0.6665, 0.44214, 0.55126], [0.3335, 0.55787, 0.44874], [0.75576, 0.41622, 0.32093], [0.24424, 0.58378, 0.67907], [0.02824, 0.59849, 0.14048], [0.97176, 0.40151, 0.85952], [0.80327, 0.34836, 0.09016], [0.19673, 0.65164, 0.90984]]}, "structure_after_relaxing": {"cell_angstrom": [[6.8225, -0.0137, 0.012], [1.994, 6.524, 0.012], [3.3404, -0.0592, 11.87]], "symbols": ["Ga", "Ga", "Ga", "Ga", "Ga", "Pt", "Pd", "Pd", "Pd", "Pd", "Pd", "Pd", "Pd", "Pd", "Pd", "Pd", "Pd", "Pd", "Ga", "Ga", "Ga", "Ga", "Ga", "Pt", "Pd", "Pd", "Pd", "Pt", "Pd", "Pd", "Pd", "Pd", "Pd", "Pd", "Pd", "Pd"], "fractional_positions": [[-0.00039, -0.00037, 0.00012], [0.37646, 0.27054, 0.78813], [0.6245, 0.73051, 0.21212], [0.50425, 0.18271, 0.3536], [0.49399, 0.81693, 0.646], [0.25028, 0.25026, 2e-05], [0.11882, 0.00612, 0.7743], [0.8805, 0.99347, 0.22578], [0.40219, 0.18951, 0.57607], [0.59848, 0.81052, 0.42413], [0.16735, 0.94195, 0.55079], [0.83307, 0.05776, 0.44931], [0.25437, 0.91435, 0.32013], [0.74447, 0.08446, 0.67993], [0.52696, 0.09867, 0.14184], [0.47305, 0.90197, 0.85777], [0.30317, 0.84884, 0.08895], [0.69681, 0.15194, 0.91057], [0.49955, 0.49978, 0.00039], [0.87652, 0.77062, 0.788], [0.12357, 0.22979, 0.21253], [0.00594, 0.68106, 0.35357], [0.99357, 0.31672, 0.64613], [0.74981, 0.7498, -6e-05], [0.61886, 0.5059, 0.77443], [0.38322, 0.49576, 0.22523], [0.90153, 0.69025, 0.57602], [0.09747, 0.31002, 0.42501], [0.66651, 0.44278, 0.55085], [0.33345, 0.55818, 0.44957], [0.75434, 0.41443, 0.32013], [0.24499, 0.585, 0.67992], [0.02774, 0.59787, 0.14183], [0.97339, 0.40209, 0.8575], [0.80446, 0.34771, 0.08879], [0.19672, 0.6521, 0.91057]]}, "additives_sites": "One ordered arrangement, the lowest that the learned potential PET-MAD found on relaxing candidates. It also gave the starting volume.", "unused_percentage": "Where the design's additive is \"none\", nothing is added, and the percentage beside it has no effect.", "run_times": ["search of arrangements with the learned potential PET-MAD (36 atoms): 59 s on 16 vCPUs (Intel Xeon).", "r²SCAN relaxation of the cell (36 atoms): 1,335 s on 16 vCPUs (Intel Xeon).", "r²SCAN relaxation of the cell (36 atoms): 577 s on 60 vCPUs (AMD EPYC).", "r²SCAN bands in the DFT code (36 atoms): 228 s on 60 vCPUs (AMD EPYC)."]}